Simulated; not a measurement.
{"formula": "Tl3Ga9O2S13", "space_group": "P-6", "property": "Raman spectrum", "method": {"name": "harmonic modes at Γ, from force constants, Born charges and Raman tensors by perturbation theory in r²SCAN, with Placzek's formula for a powder's areas at 532 nm and 300 K, off resonance", "program": "The DFT code, with our own scripts for the modes, their symmetries and their areas", "known_error": "In our tests on 40 insulators, half of 110 measured Raman lines were met within 1.4%, and nine in ten within 7%; the line of largest area was the one that is measured strongest in 8 of 10 crystals (whose spectra we took from memory), and no efficiency was set against a measured one."}, "notes": ["Strongest means of largest area. Widths aren't calculated, and a narrow line may stand taller.", "Only a few kinds of bond are examined in naming a mode's motion, so it may also stretch others.", "The vibrations are calculated without spin–orbit coupling, which can shift them with such heavy atoms.", "Stability away from Γ wasn't calculated.", "The remaining notes are on the crystal's structure and ground state.", "The gap in r²SCAN is typically 20 to 30% too narrow, by our tests.", "With spin–orbit coupling a gap in r²SCAN is usually too narrow, so it needn't be nearer the real one than the gap without."], "caution": "Some of these results are doubtful; see the notes after them.", "structure": {"cell": {"a": 9.643, "c": 7.443}, "sites": [["Tl", "1a", 0, 0, 0], ["Tl", "1b", 0, 0, 0.5], ["Tl", "1c", "1/3", "2/3", 0], ["Ga", "3k", 0.072, 0.4566, 0.5], ["Ga", "6l", 0.4421, 0.2458, 0.2348], ["O", "2i", "2/3", "1/3", 0.2361], ["S", "1d", "1/3", "2/3", 0.5], ["S", "3j", 0.3616, 0.3337, 0], ["S", "3k", 0.3852, 0.3388, 0.5], ["S", "6l", 0.0222, 0.3176, 0.2453]], "relaxed_in": "r²SCAN", "starting_structure": "a calculated one from the Materials Project"}, "values": {"lines_allowed_by_symmetry": 39, "strongest_line_cm-1": 221, "strongest_line_percent_of_area": 31, "strongest_line_efficiency_1e-9_per_cm_per_sr": 620, "total_efficiency_1e-9_per_cm_per_sr": 2000, "lines": [{"frequency_cm-1": 17, "symmetry": "E′", "area_percent_of_strongest": null, "kinetic_energy_and_motion": "Tl 95%"}, {"frequency_cm-1": 24, "symmetry": "E′", "area_percent_of_strongest": null, "kinetic_energy_and_motion": "Tl 94%"}, {"frequency_cm-1": 39, "symmetry": "E′", "area_percent_of_strongest": null, "kinetic_energy_and_motion": "Tl 72%, Ga 16%"}, {"frequency_cm-1": 64, "symmetry": "A′", "area_percent_of_strongest": 6, "kinetic_energy_and_motion": "Ga 57%, S 43%"}, {"frequency_cm-1": 69, "symmetry": "E″", "area_percent_of_strongest": 3, "kinetic_energy_and_motion": "Ga 67%, S 33%"}, {"frequency_cm-1": 95, "symmetry": "E″", "area_percent_of_strongest": 3, "kinetic_energy_and_motion": "Ga 76%, S 22%"}, {"frequency_cm-1": 99, "symmetry": "E′", "area_percent_of_strongest": 8, "kinetic_energy_and_motion": "Ga 56%, S 40%"}, {"frequency_cm-1": 101, "symmetry": "A′", "area_percent_of_strongest": 2, "kinetic_energy_and_motion": "S 49%, Ga 32%, O 19%"}, {"frequency_cm-1": 106, "symmetry": "E′", "area_percent_of_strongest": 10, "kinetic_energy_and_motion": "Ga 62%, S 37%"}, {"frequency_cm-1": 107, "symmetry": "E″", "area_percent_of_strongest": 22, "kinetic_energy_and_motion": "S 57%, Ga 42%"}, {"frequency_cm-1": 107, "symmetry": "A′", "area_percent_of_strongest": 4, "kinetic_energy_and_motion": "S 52%, Ga 44%"}, {"frequency_cm-1": 117, "symmetry": "E″", "area_percent_of_strongest": "<1", "kinetic_energy_and_motion": "Ga 50%, S 48%"}, {"frequency_cm-1": 133, "symmetry": "E′", "area_percent_of_strongest": 15, "kinetic_energy_and_motion": "S 80%, Ga 19%"}, {"frequency_cm-1": 138, "symmetry": "A′", "area_percent_of_strongest": "<1", "kinetic_energy_and_motion": "S 59%, Ga 40%"}, {"frequency_cm-1": 148, "symmetry": "E′", "area_percent_of_strongest": 9, "kinetic_energy_and_motion": "S 50%, Ga 49%"}, {"frequency_cm-1": 164, "symmetry": "E″", "area_percent_of_strongest": 4, "kinetic_energy_and_motion": "Ga 61%, S 38%"}, {"frequency_cm-1": 165, "symmetry": "E′", "area_percent_of_strongest": 2, "kinetic_energy_and_motion": "S 60%, Ga 39%"}, {"frequency_cm-1": 165, "symmetry": "A′", "area_percent_of_strongest": 13, "kinetic_energy_and_motion": "S 87%"}, {"frequency_cm-1": 177, "symmetry": "E′", "area_percent_of_strongest": 1, "kinetic_energy_and_motion": "Ga 57%, S 43%"}, {"frequency_cm-1": 216, "symmetry": "A′", "area_percent_of_strongest": "<1", "kinetic_energy_and_motion": "Ga 86%"}, {"frequency_cm-1": 221, "symmetry": "A′", "area_percent_of_strongest": 100, "kinetic_energy_and_motion": "S 55%, Ga 45%"}, {"frequency_cm-1": 253, "symmetry": "E′", "area_percent_of_strongest": "<1", "kinetic_energy_and_motion": "S 52%, Ga 48%; stretches Ga–S"}, {"frequency_cm-1": 278, "symmetry": "A′", "area_percent_of_strongest": "<1", "kinetic_energy_and_motion": "Ga 65%, S 34%"}, {"frequency_cm-1": 279, "symmetry": "A′", "area_percent_of_strongest": "<1", "kinetic_energy_and_motion": "O 71%, S 17%; bends Ga₃O groups"}, {"frequency_cm-1": 313, "symmetry": "E″", "area_percent_of_strongest": 1, "kinetic_energy_and_motion": "S 81%, Ga 18%; stretches Ga–S"}, {"frequency_cm-1": 321, "symmetry": "E′", "area_percent_of_strongest": "<1", "kinetic_energy_and_motion": "S 75%, Ga 25%; stretches Ga–S"}, {"frequency_cm-1": 333, "symmetry": "A′", "area_percent_of_strongest": 23, "kinetic_energy_and_motion": "S 84%, Ga 16%; stretches Ga–S"}, {"frequency_cm-1": 347, "symmetry": "E′", "area_percent_of_strongest": 2, "kinetic_energy_and_motion": "S 88%; stretches Ga–S"}, {"frequency_cm-1": 351, "symmetry": "E″", "area_percent_of_strongest": 1, "kinetic_energy_and_motion": "S 76%, Ga 23%; stretches Ga–S"}, {"frequency_cm-1": 362, "symmetry": "E″", "area_percent_of_strongest": 4, "kinetic_energy_and_motion": "S 74%, Ga 26%; stretches Ga–S"}, {"frequency_cm-1": 362, "symmetry": "E′", "area_percent_of_strongest": "<1", "kinetic_energy_and_motion": "S 76%, Ga 24%; stretches Ga–S"}, {"frequency_cm-1": 365, "symmetry": "A′", "area_percent_of_strongest": 4, "kinetic_energy_and_motion": "S 66%, Ga 33%; stretches Ga–S"}, {"frequency_cm-1": 370, "symmetry": "A′", "area_percent_of_strongest": 72, "kinetic_energy_and_motion": "S 69%, Ga 30%; stretches Ga–S"}, {"frequency_cm-1": 374, "symmetry": "E′", "area_percent_of_strongest": 2, "kinetic_energy_and_motion": "S 80%, Ga 20%; stretches Ga–S"}, {"frequency_cm-1": 386, "symmetry": "E″", "area_percent_of_strongest": 4, "kinetic_energy_and_motion": "S 70%, Ga 29%; stretches Ga–S"}, {"frequency_cm-1": 388, "symmetry": "A′", "area_percent_of_strongest": 4, "kinetic_energy_and_motion": "S 75%, Ga 25%; stretches Ga–S"}, {"frequency_cm-1": 393, "symmetry": "E′", "area_percent_of_strongest": 1, "kinetic_energy_and_motion": "S 77%, Ga 23%; stretches Ga–S"}, {"frequency_cm-1": 596, "symmetry": "E″", "area_percent_of_strongest": "<1", "kinetic_energy_and_motion": "O 92%; stretches Ga–O antisymmetrically"}, {"frequency_cm-1": 611, "symmetry": "E′", "area_percent_of_strongest": "<1", "kinetic_energy_and_motion": "O 91%; stretches Ga–O antisymmetrically"}], "optical_modes_by_where_symmetry_allows_them": {"Raman": "13A′ + 10E″", "infrared": "13A″", "Raman and infrared": "16E′"}, "mean_electronic_permittivity": 5.49}, "ground_state": {"method": "r²SCAN", "program": "dft", "energy_above_hull_meV_per_atom": 7, "magnetic_order": "none"}, "notes_on_the_results": {"notes": ["Its lines under 50 cm⁻¹ aren't counted among the strongest, in the shares or in the efficiencies. They lie close to the laser's own line, and their areas go nearly as the inverse square of an unsure frequency. As calculated, and in percent of the strongest line above 50 cm⁻¹, those areas are 29 at 17, 8 at 24 and 21 at 39 cm⁻¹.", "The line at 370 cm⁻¹ is 72% as strong as the strongest, so the calculation's error could make them change places.", "In the vibration at 221 cm⁻¹, with the largest move of an atom taken as 0.1 Å, the first-order changes of length include +0.05 Å for Ga–O (1.89 Å long) and 0.00 to +0.05 Å for Ga–S (2.23 to 2.34 Å long, and changing most at 2.32).", "For the three strongest lines above 50 cm⁻¹, the sites with at least 15% of the kinetic energy are: Ga2 (41%), S3 (28%) and S4 (17%) in the A′ line at 221 cm⁻¹; S4 (56%) and Ga2 (16%) in the A′ line at 370 cm⁻¹; S3 (73%) in the A′ line at 333 cm⁻¹. An element's sites are numbered in the structure's order.", "With a least direct gap of only 2.54 eV in r²SCAN, the Raman strengths are rough, and in our test a gap of 1.2 eV gave ZnO the wrong strongest line. They grow fast as a gap narrows, so any error in the gap shows in them, and a laser of 2.33 eV that is near the real gap, or above it, gives other strengths, by resonance.", "The lowest frequency is too near zero to tell whether the crystal would distort, since for such a vibration a real one under 20 cm⁻¹ can't be told from an imaginary one.", "Polar modes are given at their transverse frequencies, with only the Raman area that is scattered within about 15 cm⁻¹ of those. Their longitudinal and oblique waves scatter at other frequencies, up to 630 cm⁻¹, and are left out of the lines, the total and the shares."]}, "run_times": {"this_property": ["r²SCAN DFPT Γ-point phonons, permittivity and Born charges with their ground state (27 atoms, 36 k-points, further k-points of its own for the field's response): 3.9 min on 16 vCPUs (Intel Xeon).", "r²SCAN DFPT Raman tensors and χ⁽²⁾ with their ground state (27 atoms, 3×3×3 k-mesh, 80-point k-mesh for the density and further k-points of its own for the field's response): 7.0 min on 16 vCPUs (Intel Xeon).", "Together these used 2.9 vCPU-hours."]}}